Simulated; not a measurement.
{"formula": "LiAc3B2O8", "space_group": "P-3m1", "property": "orbital make-up of the electronic states", "method": {"name": "r²SCAN, with Löwdin's projections of the states", "program": "our DFT code", "known_error": "In our tests on 61 crystals, our DFT code and VASP agreed within 0.05 eV on a centre and 1 point on a share nine times in ten, but another choice of orbitals often changes a share by 10 to 60% of itself, and typically moves a centre by 0.1 eV, or by 0.3 for an early metal's d and 0.7 for a metal's p."}, "notes": ["Our DFT code projects the states on free atoms' orbitals, made orthogonal by Löwdin's method, and our own script averages over energy, so counts and shares are approximate.", "A shell's centre is the mean energy of the middle 80% of its filled states, over all its element's atoms, and its marks are the means around their 10% and 90% points. Its count includes its share of the bonds, so a formally empty shell has one too.", "What a shell has below the lowest energy that is counted, as in the 2s bands of N, O and F, is left out, so its count can be short.", "Energies are from the valence-band top, and states are counted down to −12 eV. A shell may have gaps between its marks, so its centre is a mean and needn't be a level. Weight in a distant band can pull a mark far out, and the centre too.", "The shares of the highest filled and the lowest empty state are means over any states that are degenerate with them. Those within 0.3 eV can differ, since a flatter band nearby can outweigh that state.", "The rest of the states lies in shells that aren't named, such as most elements' outer s, or in no orbital, as between the atoms. Most metals' empty p shells aren't projected on, so their neighbours' counts and shares take in part of that weight.", "The d shell of Ac is wide enough to take in part of the neighbours' states, so its weight in the filled states can be too high.", "The f shell of Ac is empty in the free atom, so its count is mixed in from other states, and its weight in the filled states depends much on the projection.", "r²SCAN puts the empty f levels of Ac too low, so their share of the lowest empty states can be too high.", "The values leave out spin–orbit coupling.", "The remaining notes are on the crystal's structure and ground state.", "The gap in r²SCAN is typically 20 to 30% too narrow, by our tests."], "values": {"filled_shells": {"Ac 6d": {"electrons_per_atom": 1.1, "centre_eV": -2.47, "lower_mark_eV": -5.0, "upper_mark_eV": -0.8}, "Ac 5f": {"electrons_per_atom": 0.4, "centre_eV": -2.06, "lower_mark_eV": -5.0, "upper_mark_eV": -0.5}, "B 2p": {"electrons_per_atom": 1.0, "centre_eV": -4.28, "lower_mark_eV": -5.0, "upper_mark_eV": -3.5}, "O 2p": {"electrons_per_atom": 4.8, "centre_eV": -2.11, "lower_mark_eV": -5.0, "upper_mark_eV": -0.5}}, "shares_within_0.3_eV_of_the_valence_band_top_percent": {"O 2p": 92, "Ac 6d": 3, "Ac 5f": 3, "the rest": 2}, "shares_within_0.3_eV_of_the_conduction_band_bottom_percent": {"Ac 6d": 80, "O 2p": 8, "Ac 5f": 4, "B 2p": 1, "the rest": 8}, "shares_of_the_highest_filled_state_percent": {"O 2p": 92, "Ac 5f": 3, "Ac 6d": 2, "the rest": 3}, "shares_of_the_lowest_empty_state_percent": {"Ac 6d": 84, "O 2p": 6, "Ac 5f": 1, "B 2p": 1, "the rest": 8}}, "structure": {"cell": {"a": 5.319, "c": 6.822}, "sites": [["Li", "1a", 0, 0, 0], ["Ac", "1b", 0, 0, 0.5], ["Ac", "2d", "1/3", "2/3", 0.1603], ["B", "2d", "1/3", "2/3", 0.7206], ["O", "2d", "1/3", "2/3", 0.5088], ["O", "6i", 0.1814, 0.8186, 0.804]], "relaxed_in": "r²SCAN", "starting_structure": "a calculated one from the Alexandria database"}, "ground_state": {"method": "r²SCAN", "program": "our DFT code", "energy_above_hull_meV_per_atom": 21, "magnetic_order": "none"}, "run_times": {"this_property": ["Our DFT code, r²SCAN single point with density of states (14 atoms, 144 k-points, 1,152-point k-mesh for the density of states): 22 s on 16 vCPUs (Intel Xeon)."]}}